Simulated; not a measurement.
{"formula": "Sr3Cr2MoO9", "space_group": "P-3m1", "property": "relaxed structure and formation energy", "method": {"name": "r²SCAN+U (U = 1 eV on Cr and 2.7 eV on Mo)", "program": "dft", "known_error": "On oxides and halides with a U in our tests, it missed measured formation enthalpies by 0.03 eV per atom and volumes by 1% on average. Its competing phases and elements may have used any of our builds. Put on one zero, their energies agreed within 0.13 meV per atom in nine of ten, but about one magnetic run in fifty ended in another state."}, "notes": ["A learned potential took the relaxation's first steps, and DFT finished it. No distortion of lower symmetry was looked for, except any that an order of spins or orbitals brings, so the crystal may be unstable against one.", "The hull is built from a list of measured and predicted phases of these elements, in the same method. Most of those were relaxed by a learned potential and then loosely by DFT, which in a few left the potential's cell as it was.", "The energies of the metals with a U, and of O₂, F₂ and Cl₂, each have a shift that is fitted to measured formation enthalpies.", "A label such as Sr1 counts that element's sites, in the structure's order.", "The formation energy is relative to fcc Sr (ferromagnetic in r²SCAN, unlike the real metal; the moments lower that metal by about 8 meV per Sr atom), Cr's fitted energy, Mo's fitted energy and O₂'s fitted energy.", "Our list of phases has no other structure of this formula, so none was compared.", "In our tests on oxides, the gap in r²SCAN with a U missed measured ones by 0.5 eV on average, and was about as often too wide as too narrow.", "r²SCAN+U can choose the wrong magnetic order, or give one to a crystal that really has none."], "values": {"formation_energy_eV_per_atom": -2.755, "energy_above_hull_meV_per_atom": 0, "band_gap_eV": 1.44, "gap_is_direct": false, "least_direct_gap_eV": 1.5, "density_g_per_cm3": 5.66, "volume_Å3_per_atom": 11.86, "magnetic_order": "antiferromagnetic", "kind_of_order_is_decided_in_this_method": true, "net_moment_μB_per_formula_unit": 0.0, "dimensions_of_bonding": 3, "is_polar": false, "nearest_neighbours_Å": {"Mo–O": 1.91, "Cr–O": 1.93, "Sr–O": 2.64}, "neighbours": {"Sr1": "12 O (6 at 2.75 and 6 at 2.77 Å) [SrO₁₂ cuboctahedron]", "Sr2": "12 O (3 at 2.64, 6 at 2.76 and 3 at 2.88 Å) [SrO₁₂ cuboctahedron]", "Cr": "6 O (3 at 1.93 and 3 at 2.01 Å) [CrO₆ octahedron]", "Mo": "6 O at 1.91 Å [MoO₆ octahedron]", "O1": "2 Cr at 1.93 Å (180° apart) and 4 Sr (2 at 2.64 and 2 at 2.75 Å)", "O2": "1 Mo at 1.91 Å, 1 Cr at 2.01 Å (Mo–O–Cr 179°) and 4 Sr (2 at 2.76, 1 at 2.77 and 1 at 2.88 Å)"}, "shortest_distances_of_other_pairs_Å": {"Sr–Cr": 3.2, "Sr–Mo": 3.39, "Sr–Sr": 3.82, "Cr–Cr": 3.85, "Cr–Mo": 3.92}, "lowest_mixture_of_other_formulas": [{"formula": "SrCr2O4", "space_group": "Pmmn", "share_of_atoms": 0.467, "formation_energy_eV_per_atom": -2.66, "structure_is_from": "the Materials Project"}, {"formula": "Sr3MoO6", "space_group": "P1", "share_of_atoms": 0.333, "formation_energy_eV_per_atom": -2.848, "structure_is_by_analogy": true}, {"formula": "SrMoO4", "space_group": "I4_1/a", "share_of_atoms": 0.2, "formation_energy_eV_per_atom": -2.678, "structure_is_from": "the Materials Project"}], "energy_above_that_mixture_meV_per_atom": -29}, "structure": {"cell": {"a": 5.507, "c": 6.773}, "sites": [["Sr", "1a", 0, 0, 0], ["Sr", "2d", "1/3", "2/3", 0.3117], ["Cr", "2d", "1/3", "2/3", 0.8397], ["Mo", "1b", 0, 0, 0.5], ["O", "3e", 0.5, 0, 0], ["O", "6i", 0.1638, 0.8362, 0.6627]], "relaxed_in": "r²SCAN+U (U = 1 eV on Cr and 2.7 eV on Mo)", "before_relaxation": {"source": "a calculated one from the Alexandria database", "space_group": "P-3m1", "cell": {"a": 5.604, "c": 6.895}, "sites": [["Sr", "1a", 0, 0, 0], ["Sr", "2d", "1/3", "2/3", 0.3052], ["Cr", "2d", "1/3", "2/3", 0.8372], ["Mo", "1b", 0, 0, 0.5], ["O", "3e", 0.5, 0, 0], ["O", "6i", 0.1633, 0.8367, 0.6623]]}}, "notes_on_the_results": {"notes": ["Through its 12 O, Sr1 shares faces with 6 Sr, 6 Cr and 2 Mo, and corners with 12 Sr. Through its 12 O, Sr2 shares faces with 6 Sr, 5 Cr and 3 Mo, and corners with 12 Sr. Through its 6 O, Cr shares faces with 8 Sr, and corners with 3 Cr (Cr–O–Cr 180°) and 3 Mo. Through its 6 O, Mo shares faces with 8 Sr, and corners with 6 Cr.", "The relaxed crystal is itself among the listed phases, one from Alexandria.", "Occupations of the d shells' natural orbitals, out of 1 for each spin, with U = 1 eV on Cr and 2.7 eV on Mo: Cr, majority 0.97 × 2, 0.96, 0.30 × 2 and minority 0.24 × 2, 0.13 × 3; Mo, 0.41 × 2, 0.40 × 3 in both spins.", "The band gap is indirect, from L to A. The least direct gap lies at M."]}, "run_times": {"relaxation_and_ground_state": ["The learned potential PET-OMat, first guess at the structure, which DFT may not use (15 atoms): 10 s on 4 vCPUs (AMD EPYC).", "r²SCAN+U single point, 5 runs (15 atoms): from 10 s (4×4×4 k-mesh, spin-polarised) to 20 s (135 k-points, spin-polarised, light settings) on 4 vCPUs (AMD EPYC), summing to 72 s.", "r²SCAN+U single point, 8 runs (spin-polarised): from 8 s (15 atoms, 288 k-points) to 20 s (30 atoms, 72 k-points, light settings) on 16 vCPUs (AMD EPYC), summing to 1.7 min.", "r²SCAN+U relaxation, 4 runs (spin-polarised): from 8 s (15 atoms, 135 k-points, 2 steps) to 17 s (30 atoms, 36 k-points, 7 steps) on 16 vCPUs (AMD EPYC), summing to 49 s.", "r²SCAN+U single point with band energies, 2 runs (15 atoms, 288 k-points, spin-polarised): 16 s (bands at 19 k-points) and 18 s (bands at 38 k-points) on 16 vCPUs (AMD EPYC).", "Together these used 55 vCPU-minutes."]}}